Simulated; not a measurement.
{"material": "BaHf₀.₇₅Ti₀.₂₅O₃/K₀.₅Ag₀.₅TaO₃ on NdScO₃(001)", "family": "junctions of perovskite oxides", "design": {"substrate": "NdScO3", "face": "001", "first": "BaHf0.75Ti0.25O3", "second": "K0.5Ag0.5TaO3"}, "junction": "BaHf₀.₇₅Ti₀.₂₅O₃/K₀.₅Ag₀.₅TaO₃ on NdScO₃(001)", "structure": "perovskite", "substrate": "NdScO₃", "face": "(001)", "method": {"program": "dft", "version": "0.2.0 for most permittivities and relaxations of superlattices", "settings": "PAW at 520 eV. Each layer is relaxed in r²SCAN as a strained bulk crystal. Its band edges are those of a dielectric-dependent hybrid, which is PBE0 with its share of exact exchange set once to the inverse of the layer's electronic permittivity in r²SCAN. r²SCAN adds the shifts from a finer k-mesh and from spin–orbit coupling. The potentials at the atoms of an r²SCAN superlattice line up the two layers, whose middles are held while the interfaces relax, and the barriers are the mean of its two interfaces'."}, "check_against_measurements": {"summary": "The barrier for holes was compared with five measured junctions (Schafranek et al., 2011; Treske et al., 2015; Baniecki et al., 2017; Kim et al., 2019; Hoffmann et al., 2026), which are too few for a verdict. Two of the five are photoemission values that their authors think 0.3 and 0.4 eV too small, and two more junctions were left out since laboratories disagree. Its mean error was 0.58 eV in a value, more than the measured values' mean size of 0.34 eV, and 0.43 eV in a change between two junctions, which beats predicting no change (0.73 eV) only through one of the five. Two barriers calculated as 1.1 eV were measured as 0.16 and 0.30 eV, and one calculated as −0.54 eV as 0.15 eV. HSE06, which hadn't been chosen beforehand, did better on the same five, with 0.37 eV in a value and 0.16 eV in a change. The barrier for electrons did worse than predicting no change, with a mean error of 1.2 eV on six junctions, whose values were derived from valence offsets and gaps, or from tunnelling fits that their authors call underestimates (Kim et al., 2017 and 2019; Cho et al., 2021). Alloys and the gaps are unchecked.", "properties": {"barrier for holes": {"bar": "missed, with too few cases, an error in a change of 0.43 eV, against a bar of 0.35 and 0.73 for predicting no change, and an error in a value of 0.58 eV, against a bar of 0.17", "least_change_taken_as_resolved": "0.75 eV"}}, "failed": {"barrier for electrons": "an error in a change of 0.83 eV, against a bar of 0.13 and 0.27 for predicting no change"}}, "warnings": "An alloy is one small ordered cell, the interfaces are undoped, and the atoms don't vibrate. Whether a layer could be grown, or would relax its strain, separate or take another structure, is untested. Each bulk layer keeps a centre of inversion, so a ferroelectric is calculated unpolarised. The superlattice's free planes can polarise. In five junctions with a titanate, barring their moves in the plane changed the r²SCAN line-up by up to 0.05 eV. Relaxed in the DFT code's r²SCAN, eleven alloys' lattice constants lay from 0.1% below to 0.8% above the interpolated ones, so an alloy's strains can be out by that much. Two B cations in equal amounts are in rock-salt order, whose gap may be far from a random alloy's. The layers share an AO plane at one interface and a BO₂ plane at the other, and the barriers are the mean of the two. Those planes leave no charge even where the cations' valences differ, so any electron gas is left out.", "definitions": "The barrier for electrons is the second layer's conduction edge less the first's, and that for holes is the first's valence edge less the second's. Of the four methods, the last is the result, and the only one that the check against measurements speaks of. The substrate only sets the lattice in the plane. Strain is positive under tension, against a lattice that in an alloy is interpolated linearly between calculated ones.", "barriers_from_the_first_layer_into_the_second_eV": {"r²SCAN": {"electrons": -0.236, "holes": -0.28}, "HSE06": {"electrons": -0.344, "holes": -0.317}, "dielectric-dependent hybrid": {"electrons": -0.394, "holes": -0.47}, "that hybrid with spin–orbit coupling": {"electrons": -0.535, "holes": -0.444}}, "calculated_alignment": "straddling (type I)", "layers": [{"material": "BaHf₀.₇₅Ti₀.₂₅O₃", "is_an_ordered_model_of_an_alloy": true, "strains_along_the_cell_vectors_in_the_plane_percent": [-2.74, -2.74], "principal_strains_in_the_plane_percent": [-2.74, -2.74], "strain_along_the_growth_percent": 1.89, "mean_bonds_A": {"Hf–O": 2.069, "Ti–O": 1.984}, "mean_B_O_B_angles_degrees": {"in the plane": 170.8, "across the plane": 180.0}, "electronic_permittivity_r2scan": 4.7, "share_of_exact_exchange": 0.213, "orbitals_of_the_edges_r2scan": {"valence": {"O 2p": 0.999}, "conduction": {"O 2p": 0.016, "Hf 5d": 0.241, "Ti 3d": 0.74}}, "gap_eV": {"r²SCAN": 3.068, "HSE06": 4.18, "dielectric-dependent hybrid": 4.583, "that hybrid with spin–orbit coupling": 4.545}, "structure_before_relaxing_A": {"symbols": ["O", "O", "O", "O", "O", "O", "O", "O", "O", "O", "O", "O", "Hf", "Hf", "Hf", "Ti", "Ba", "Ba", "Ba", "Ba"], "cell": [[5.683, 0.0, 0.0], [0.0, 5.683, 0.0], [0.0, 0.0, 8.401807]], "positions": [[1.278675, 1.562825, -0.210052], [4.120175, 1.278675, 0.210052], [1.562825, 4.404325, -0.210052], [4.404325, 4.120175, 0.210052], [0.284141, 0.0, 2.100452], [2.557359, 2.8415, 2.100452], [1.278675, 1.562825, 4.410955], [4.120175, 1.278675, 3.990852], [1.562825, 4.404325, 4.410955], [4.404325, 4.120175, 3.990852], [-0.284141, 0.0, 6.301355], [3.125641, 2.8415, 6.301355], [0.0, 0.0, 0.0], [2.8415, 2.8415, 0.0], [0.0, 0.0, 4.200903], [2.8415, 2.8415, 4.200903], [2.8415, 0.0, 2.100452], [0.0, 2.8415, 2.100452], [2.8415, 0.0, 6.301355], [0.0, 2.8415, 6.301355]]}, "structure_after_relaxing_A": {"symbols": ["O", "O", "O", "O", "O", "O", "O", "O", "O", "O", "O", "O", "Hf", "Hf", "Hf", "Ti", "Ba", "Ba", "Ba", "Ba"], "cell": [[5.683, 0.0, 0.0], [0.0, 5.683, 0.0], [-9e-06, 1.7e-05, 8.419291]], "positions": [[1.220813, 1.62222, 8.419366], [4.060794, 1.220819, -9.8e-05], [1.622197, 4.462198, 8.419389], [4.462178, 4.060797, -7.5e-05], [-0.000102, 1.6e-05, 2.11909], [2.841593, 2.841489, 2.163559], [1.49025, 1.431613, 4.209587], [4.251393, 1.490266, 4.209722], [1.431598, 4.192751, 4.209569], [4.192741, 4.251404, 4.209705], [5.683093, 1e-06, 6.300201], [2.841398, 2.841528, 6.255732], [-0.0, -0.0, -0.0], [2.8415, 2.8415, -0.0], [-5e-06, 9e-06, 4.209646], [2.841495, 2.841509, 4.209646], [2.841494, 1.1e-05, 2.156885], [5e-06, 2.841515, 2.15688], [2.841497, 6e-06, 6.262406], [-1.4e-05, 2.841502, 6.262411]]}}, {"material": "K₀.₅Ag₀.₅TaO₃", "is_an_ordered_model_of_an_alloy": true, "strains_along_the_cell_vectors_in_the_plane_percent": [1.52, 1.52], "principal_strains_in_the_plane_percent": [1.52, 1.52], "strain_along_the_growth_percent": -0.07, "mean_bonds_A": {"Ta–O": 1.999}, "mean_B_O_B_angles_degrees": {"in the plane": 180.0, "across the plane": 180.0}, "electronic_permittivity_r2scan": 5.34, "share_of_exact_exchange": 0.187, "orbitals_of_the_edges_r2scan": {"valence": {"O 2p": 0.842, "Ag 4d": 0.156}, "conduction": {"Ta 5d": 0.98, "Ag 4d": 0.019}}, "gap_eV": {"r²SCAN": 2.552, "HSE06": 3.519, "dielectric-dependent hybrid": 3.719, "that hybrid with spin–orbit coupling": 3.565}, "structure_before_relaxing_A": {"symbols": ["O", "O", "O", "O", "O", "O", "O", "O", "O", "O", "O", "O", "Ta", "Ta", "Ta", "Ta", "K", "Ag", "K", "Ag"], "cell": [[5.683, 0.0, 0.0], [0.0, 5.683, 0.0], [0.0, 0.0, 7.845738]], "positions": [[1.278675, 1.562825, -0.196138], [4.120175, 1.278675, 0.196138], [1.562825, 4.404325, -0.196138], [4.404325, 4.120175, 0.196138], [0.284158, 0.0, 1.961434], [2.557342, 2.8415, 1.961434], [1.278675, 1.562825, 4.119007], [4.120175, 1.278675, 3.726731], [1.562825, 4.404325, 4.119007], [4.404325, 4.120175, 3.726731], [-0.284158, 0.0, 5.884303], [3.125658, 2.8415, 5.884303], [0.0, 0.0, 0.0], [2.8415, 2.8415, 0.0], [0.0, 0.0, 3.922869], [2.8415, 2.8415, 3.922869], [2.8415, 0.0, 1.961434], [0.0, 2.8415, 1.961434], [2.8415, 0.0, 5.884303], [0.0, 2.8415, 5.884303]]}, "structure_after_relaxing_A": {"symbols": ["O", "O", "O", "O", "O", "O", "O", "O", "O", "O", "O", "O", "Ta", "Ta", "Ta", "Ta", "K", "Ag", "K", "Ag"], "cell": [[5.683, 0.0, 0.0], [0.0, 5.683, 0.0], [0.0, 0.0, 7.911593]], "positions": [[1.421173, 1.420317, 7.912053], [4.262271, 1.420761, -0.000567], [1.420729, 4.262239, 7.91216], [4.261827, 4.262683, -0.00046], [-0.000389, -0.000122, 1.977898], [2.841911, 2.84147, 1.977898], [1.421173, 1.420317, 3.955337], [4.262271, 1.420761, 3.956364], [1.420729, 4.262239, 3.95523], [4.261827, 4.262683, 3.956256], [5.683389, 0.000122, 5.933695], [2.841089, 2.84153, 5.933695], [0.0, -0.0, 0.0], [2.8415, 2.8415, 0.0], [0.0, -0.0, 3.955797], [2.8415, 2.8415, 3.955797], [2.841709, -0.000268, 1.977898], [-9.3e-05, 2.841941, 1.977898], [2.841291, 0.000268, 5.933695], [9.3e-05, 2.841059, 5.933695]]}}], "superlattice": {"thicknesses_A": {"BaHf₀.₇₅Ti₀.₂₅O₃": 23.2, "K₀.₅Ag₀.₅TaO₃": 25.7}, "atoms_held": [1, 3, 6, 8, 11, 14, 17, 20, 23, 26, 29, 31, 34, 36, 39, 42, 45, 48, 51, 53, 56, 59, 63, 66, 70, 73, 76, 79, 82, 85, 89, 92, 95, 98, 102, 105, 108, 111, 115, 118], "structure_before_relaxing_A": {"symbols": ["O", "O", "O", "O", "O", "O", "O", "O", "O", "O", "O", "O", "O", "O", "O", "O", "O", "O", "O", "O", "O", "O", "O", "O", "O", "O", "O", "O", "O", "O", "O", "O", "O", "Hf", "Hf", "Hf", "Hf", "Hf", "Hf", "Hf", "Hf", "Ti", "Ti", "Ti", "Ba", "Ba", "Ba", "Ba", "Ba", "Ba", "Ba", "Ba", "Ba", "Ba", "Ba", "O", "O", "O", "O", "O", "O", "O", "O", "O", "O", "O", "O", "O", "O", "O", "O", "O", "O", "O", "O", "O", "O", "O", "O", "O", "O", "O", "O", "O", "O", "O", "O", "O", "O", "O", "O", "O", "O", "O", "Ta", "Ta", "Ta", "Ta", "Ta", "Ta", "Ta", "Ta", "Ta", "Ta", "Ta", "Ta", "Ta", "K", "K", "K", "Ag", "Ag", "Ag", "K", "K", "K", "K", "Ag", "Ag", "Ag"], "cell": [[5.683, 0.0, 0.0], [0.0, 5.683, 0.0], [-2.5e-05, 4.7e-05, 48.865728]], "positions": [[1.220822, 1.622203, 7.5e-05], [1.220813, 1.62222, 8.419366], [1.220804, 1.622237, 16.838657], [4.060785, 1.220836, 8.419193], [4.060776, 1.220853, 16.838484], [1.622206, 4.462181, 9.8e-05], [1.622197, 4.462198, 8.419389], [1.622188, 4.462215, 16.83868], [4.462169, 4.060814, 8.419216], [4.46216, 4.060831, 16.838507], [5.682898, 1.6e-05, 2.11909], [5.682889, 3.3e-05, 10.538381], [5.68288, 5e-05, 18.957672], [2.841593, 2.841489, 2.163559], [2.841584, 2.841506, 10.58285], [2.841575, 2.841523, 19.002141], [1.49025, 1.431613, 4.209587], [1.490241, 1.43163, 12.628878], [1.490232, 1.431647, 21.048169], [4.251393, 1.490266, 4.209722], [4.251384, 1.490283, 12.629013], [4.251375, 1.4903, 21.048304], [1.431598, 4.192751, 4.209569], [1.431589, 4.192768, 12.62886], [1.43158, 4.192785, 21.048151], [4.192741, 4.251404, 4.209705], [4.192732, 4.251421, 12.628996], [4.192723, 4.251438, 21.048287], [9.3e-05, 5.683001, 6.300201], [8.4e-05, 1.8e-05, 14.719492], [2.841398, 2.841528, 6.255732], [2.841389, 2.841545, 14.675023], [2.84138, 2.841562, 23.094314], [0.0, -0.0, -0.0], [5.682991, 1.7e-05, 8.419291], [5.682982, 3.4e-05, 16.838582], [2.841491, 2.841517, 8.419291], [2.841482, 2.841534, 16.838582], [5.682995, 9e-06, 4.209646], [5.682986, 2.6e-05, 12.628937], [5.682977, 4.3e-05, 21.048228], [2.841495, 2.841509, 4.209646], [2.841486, 2.841526, 12.628937], [2.841477, 2.841543, 21.048228], [2.841494, 1.1e-05, 2.156885], [2.841485, 2.8e-05, 10.576176], [2.841476, 4.5e-05, 18.995467], [5e-06, 2.841515, 2.15688], [-4e-06, 2.841532, 10.576171], [5.682987, 2.841549, 18.995462], [2.841497, 6e-06, 6.262406], [2.841488, 2.3e-05, 14.681697], [5.682986, 2.841502, 6.262411], [5.682977, 2.841519, 14.681702], [5.682968, 2.841536, 23.100993], [1.421148, 1.420364, 25.131408], [1.421148, 1.420364, 33.043001], [1.421148, 1.420364, 40.954594], [4.262246, 1.420808, 25.130381], [4.262246, 1.420808, 33.041974], [4.262246, 1.420808, 40.953567], [4.262246, 1.420808, 48.86516], [1.420704, 4.262286, 25.131515], [1.420704, 4.262286, 33.043108], [1.420704, 4.262286, 40.954701], [4.261802, 4.26273, 25.130488], [4.261802, 4.26273, 33.042081], [4.261802, 4.26273, 40.953674], [4.261802, 4.26273, 48.865267], [5.682586, 5.682925, 27.108846], [5.682586, 5.682925, 35.020439], [5.682586, 5.682925, 42.932032], [2.841886, 2.841517, 27.108846], [2.841886, 2.841517, 35.020439], [2.841886, 2.841517, 42.932032], [1.421148, 1.420364, 29.086285], [1.421148, 1.420364, 36.997878], [1.421148, 1.420364, 44.909471], [4.262246, 1.420808, 29.087312], [4.262246, 1.420808, 36.998905], [4.262246, 1.420808, 44.910498], [1.420704, 4.262286, 29.086178], [1.420704, 4.262286, 36.997771], [1.420704, 4.262286, 44.909364], [4.261802, 4.26273, 29.087204], [4.261802, 4.26273, 36.998797], [4.261802, 4.26273, 44.91039], [0.000364, 0.000169, 23.15305], [0.000364, 0.000169, 31.064643], [0.000364, 0.000169, 38.976236], [0.000364, 0.000169, 46.887829], [2.841064, 2.841577, 31.064643], [2.841064, 2.841577, 38.976236], [2.841064, 2.841577, 46.887829], [5.682975, 4.7e-05, 25.130948], [5.682975, 4.7e-05, 33.042541], [5.682975, 4.7e-05, 40.954134], [2.841475, 2.841547, 25.130948], [2.841475, 2.841547, 33.042541], [2.841475, 2.841547, 40.954134], [2.8415, 2.8415, -0.0], [5.682975, 4.7e-05, 29.086745], [5.682975, 4.7e-05, 36.998338], [5.682975, 4.7e-05, 44.909931], [2.841475, 2.841547, 29.086745], [2.841475, 2.841547, 36.998338], [2.841475, 2.841547, 44.909931], [2.841684, 5.682779, 27.108846], [2.841684, 5.682779, 35.020439], [2.841684, 5.682779, 42.932032], [5.682882, 2.841988, 27.108846], [5.682882, 2.841988, 35.020439], [5.682882, 2.841988, 42.932032], [2.841266, 0.000315, 23.15305], [2.841266, 0.000315, 31.064643], [2.841266, 0.000315, 38.976236], [2.841266, 0.000315, 46.887829], [6.8e-05, 2.841106, 31.064643], [6.8e-05, 2.841106, 38.976236], [6.8e-05, 2.841106, 46.887829]]}, "structure_after_relaxing_A": {"symbols": ["O", "O", "O", "O", "O", "O", "O", "O", "O", "O", "O", "O", "O", "O", "O", "O", "O", "O", "O", "O", "O", "O", "O", "O", "O", "O", "O", "O", "O", "O", "O", "O", "O", "Hf", "Hf", "Hf", "Hf", "Hf", "Hf", "Hf", "Hf", "Ti", "Ti", "Ti", "Ba", "Ba", "Ba", "Ba", "Ba", "Ba", "Ba", "Ba", "Ba", "Ba", "Ba", "O", "O", "O", "O", "O", "O", "O", "O", "O", "O", "O", "O", "O", "O", "O", "O", "O", "O", "O", "O", "O", "O", "O", "O", "O", "O", "O", "O", "O", "O", "O", "O", "O", "O", "O", "O", "O", "O", "O", "Ta", "Ta", "Ta", "Ta", "Ta", "Ta", "Ta", "Ta", "Ta", "Ta", "Ta", "Ta", "Ta", "K", "K", "K", "Ag", "Ag", "Ag", "K", "K", "K", "K", "Ag", "Ag", "Ag"], "cell": [[5.683, 0.0, 0.0], [0.0, 5.683, 0.0], [-2.5e-05, 4.7e-05, 48.865728]], "positions": [[1.44978, 1.457692, 0.133095], [1.220813, 1.62222, 8.419366], [1.226031, 1.619455, 16.829431], [4.060785, 1.220836, 8.419193], [4.062905, 1.225676, 16.839408], [1.460444, 4.238524, 0.136021], [1.622197, 4.462198, 8.419389], [1.620002, 4.457468, 16.839269], [4.462169, 4.060814, 8.419216], [4.457023, 4.06363, 16.829041], [5.682381, 0.001848, 2.142169], [5.682889, 3.3e-05, 10.538381], [5.682767, -0.000507, 18.959231], [2.840807, 2.841708, 2.132863], [2.841584, 2.841506, 10.58285], [2.841554, 2.841596, 19.001017], [1.478614, 1.449231, 4.218764], [1.490241, 1.43163, 12.628878], [1.464358, 1.46391, 21.022912], [4.234384, 1.480082, 4.218435], [4.251384, 1.490283, 12.629013], [4.243711, 1.488714, 21.022333], [1.448191, 4.204887, 4.218036], [1.431589, 4.192768, 12.62886], [1.438893, 4.193879, 21.022392], [4.203228, 4.235642, 4.218004], [4.192732, 4.251421, 12.628996], [4.218693, 4.218723, 21.023255], [-7e-05, 5.68337, 6.305882], [8.4e-05, 1.8e-05, 14.719492], [2.841295, 2.842077, 6.253429], [2.841389, 2.841545, 14.675023], [2.841348, 2.841719, 23.160974], [-0.000674, -3.8e-05, 0.003724], [5.682991, 1.7e-05, 8.419291], [5.682943, 0.00016, 16.850656], [2.841491, 2.841517, 8.419291], [2.841483, 2.841745, 16.808513], [5.682657, -0.000119, 4.206214], [5.682986, 2.6e-05, 12.628937], [5.682888, 0.000731, 21.06096], [2.841102, 2.841219, 4.23529], [2.841486, 2.841526, 12.628937], [2.841412, 2.842331, 20.953273], [2.84093, -0.000571, 2.155779], [2.841485, 2.8e-05, 10.576176], [2.841375, 0.000829, 19.021794], [-0.000733, 2.841164, 2.146293], [-4e-06, 2.841532, 10.576171], [5.682913, 2.842037, 18.994244], [2.841291, 5.68287, 6.261443], [2.841488, 2.3e-05, 14.681697], [5.682787, 2.841504, 6.260541], [5.682977, 2.841519, 14.681702], [5.682887, 2.842461, 23.036441], [1.405929, 1.42991, 25.118624], [1.421148, 1.420364, 33.043001], [1.421706, 1.421737, 40.95248], [4.275076, 1.428111, 25.118488], [4.262246, 1.420808, 33.041974], [4.261607, 1.42202, 40.952124], [4.221571, 1.447941, 49.000556], [1.40766, 4.254853, 25.118712], [1.420704, 4.262286, 33.043108], [1.421512, 4.261356, 40.953661], [4.276921, 4.253094, 25.118459], [4.261802, 4.26273, 33.042081], [4.261428, 4.261454, 40.953329], [4.22994, 4.22948, 49.001438], [5.682763, 5.68287, 27.113122], [5.682586, 5.682925, 35.020439], [5.682569, 5.684915, 42.921939], [2.841659, 2.841565, 27.111144], [2.841886, 2.841517, 35.020439], [2.841402, 2.840185, 42.936727], [1.419075, 1.418826, 29.088506], [1.421148, 1.420364, 36.997878], [1.423731, 1.425152, 44.909387], [4.263857, 1.418921, 29.089], [4.262246, 1.420808, 36.998905], [4.257904, 1.424418, 44.909252], [1.419045, 4.264248, 29.088532], [1.420704, 4.262286, 36.997771], [1.42485, 4.259212, 44.906779], [4.263728, 4.264311, 29.088963], [4.261802, 4.26273, 36.998797], [4.25849, 4.258297, 44.906883], [-2e-06, -6e-06, 23.162587], [0.000392, -2.4e-05, 31.067101], [0.000364, 0.000169, 38.976236], [-0.000967, -0.001768, 46.84464], [2.840845, 2.841554, 31.065155], [2.841064, 2.841577, 38.976236], [2.841055, 2.843383, 46.921576], [5.682864, 0.00153, 25.148775], [5.682975, 4.7e-05, 33.042541], [5.681836, -0.000676, 40.952658], [2.841378, 2.842999, 25.083545], [2.841475, 2.841547, 33.042541], [2.840238, 2.840704, 40.952494], [2.840841, 2.841879, 0.031698], [5.683015, 1.4e-05, 29.099061], [5.682975, 4.7e-05, 36.998338], [5.68449, 0.000322, 44.908232], [2.841477, 2.841503, 29.071251], [2.841475, 2.841547, 36.998338], [2.843091, 2.842109, 44.908697], [2.841437, 5.683369, 27.106865], [2.841684, 5.682779, 35.020439], [2.841484, 5.683264, 42.929567], [5.68294, 2.842339, 27.182797], [5.682882, 2.841988, 35.020439], [5.682816, 2.841226, 42.915759], [2.841405, 0.000998, 23.036378], [2.841441, 9e-06, 31.065575], [2.841266, 0.000315, 38.976236], [2.841492, -5.4e-05, 46.89702], [-1.5e-05, 2.84157, 31.079362], [6.8e-05, 2.841106, 38.976236], [0.000289, 2.839092, 46.840259]]}}, "run_times": ["r²SCAN relaxation of a strained layer in the DFT code, 4 runs (20 atoms): 30 to 99 s each on 16 vCPUs (AMD EPYC, Intel Xeon).", "r²SCAN bands and permittivity of a strained layer in the DFT code, 2 runs (20 atoms): 173 to 250 s each on 16 vCPUs (Intel Xeon).", "r²SCAN, HSE06, dielectric-dependent hybrid and spin–orbit levels of a strained layer in the DFT code, 2 runs (20 atoms): 137 to 265 s each on 16 vCPUs (AMD EPYC, Intel Xeon).", "r²SCAN relaxation of the superlattice (120 atoms): 469 s on 16 vCPUs (Intel Xeon)."]}